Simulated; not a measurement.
{"material": "amorphous Ge₃₆S₅₀Se₁₄", "nominal_atomic_percent": {"Ge": 36.0, "S": 50.0, "Se": 14.0}, "how_its_cells_were_made": "A learned potential (a NEP) cooled 6 melts of about 100 atoms (starting temperature 1200 K) at 0.7 K/ps, under 0.3 GPa, and another, PET-MAD, annealed them. VASP, in r²SCAN+rVV10 without spin, then relaxed each glass's atoms and volume at 0 K. The melts were cooled under a load, which was chosen to bring six trial glasses near their measured densities. So fast a quench leaves more disorder than a real glass has, and the composition may really crystallise or unmix.", "cell": "Number 4 of 6. One cell's values scatter about the glass's.", "atoms_in_the_cell": {"Ge": 36, "S": 50, "Se": 14}, "structure": {"method": "A learned potential's quench, last relaxed in r²SCAN+rVV10 by our DFT code.", "cubic_cell_side_angstrom": 14.005, "positions_angstrom": {"Ge": [[12.27, 1.17, 1.62], [8.28, 9.23, 13.13], [6.66, 5.07, 4.5], [5.2, 2.44, 4.09], [8.24, 3.33, 10.0], [0.78, 3.38, 8.58], [5.5, 7.98, 5.79], [3.21, 10.41, 4.3], [5.09, 9.04, 11.75], [10.16, 6.45, 0.42], [9.04, 4.79, 12.34], [6.44, 12.23, 12.58], [3.34, 8.02, 8.96], [12.41, 5.98, 7.44], [11.21, 12.77, 3.85], [12.95, 1.27, 6.41], [1.12, 12.41, 6.28], [12.88, 4.21, 1.42], [12.76, 11.62, 0.92], [9.98, 10.41, 6.55], [4.0, 0.66, 12.78], [7.01, 1.28, 7.07], [3.73, 13.88, 4.32], [9.61, 1.06, 7.73], [3.23, 5.15, 10.74], [12.87, 11.04, 11.35], [1.72, 9.99, 11.11], [9.04, 7.06, 6.25], [0.82, 8.75, 2.14], [1.04, 5.38, 1.62], [13.72, 6.7, 4.76], [11.23, 11.34, 9.48], [5.8, 0.31, 9.9], [2.77, 3.29, 13.43], [8.86, 11.09, 10.27], [13.33, 0.32, 8.6]], "S": [[10.87, 1.73, 5.91], [0.32, 1.68, 10.0], [2.89, 3.83, 8.77], [13.75, 13.57, 1.28], [2.94, 8.7, 2.91], [13.17, 8.53, 3.6], [0.81, 7.27, 0.5], [9.1, 2.61, 11.93], [5.79, 7.0, 3.81], [8.04, 11.37, 13.85], [9.14, 8.9, 11.14], [10.39, 0.39, 2.55], [1.8, 6.86, 9.96], [9.66, 8.58, 0.81], [6.02, 13.39, 7.92], [3.1, 9.26, 12.71], [9.68, 12.38, 5.38], [5.94, 0.33, 4.51], [0.88, 12.03, 11.63], [3.03, 4.43, 1.32], [11.51, 11.54, 13.1], [8.26, 5.27, 0.34], [0.09, 7.34, 6.87], [0.54, 12.45, 8.42], [3.18, 1.8, 3.36], [9.7, 3.26, 8.39], [1.42, 10.33, 5.67], [5.33, 7.76, 9.94], [5.8, 10.96, 10.89], [9.74, 8.78, 4.99], [7.78, 5.41, 10.61], [6.29, 2.45, 9.2], [2.72, 10.17, 9.12], [6.3, 8.2, 13.41], [6.57, 3.59, 2.78], [7.05, 7.3, 7.25], [8.85, 5.24, 4.93], [7.3, 14.0, 11.5], [3.14, 12.23, 3.0], [2.96, 13.64, 6.4], [11.99, 10.55, 7.49], [1.42, 4.36, 12.09], [2.07, 1.18, 13.71], [0.72, 10.58, 0.88], [11.41, 5.77, 2.13], [11.45, 10.96, 2.61], [12.99, 4.66, 9.14], [1.39, 5.56, 3.84], [4.89, 13.0, 13.98], [11.0, 5.88, 12.45]], "Se": [[3.59, 0.04, 10.53], [10.36, 6.87, 8.25], [13.67, 8.81, 11.19], [11.99, 2.69, 13.82], [0.68, 2.83, 6.27], [13.56, 13.6, 4.74], [11.18, 13.86, 9.52], [3.48, 7.19, 6.72], [13.32, 2.63, 3.14], [11.95, 5.2, 5.25], [5.34, 10.32, 5.36], [5.03, 2.8, 12.82], [5.18, 3.89, 5.97], [8.15, 10.61, 7.95]]}}, "density": {"method": "The volume that VASP's r²SCAN+rVV10 gave after the learned potential's quench.", "known_error": "It was about 4% under the measured density in 32 chalcogenide glasses and films.", "g_per_cm3": 3.22}, "thermal_conductivity": {"method": "Calculated by the harmonic theory of Allen and Feldman, in r²SCAN+rVV10 without spin, by our plane-wave PAW DFT code. That relaxed the cell's atoms again at its volume, to 0.003 eV/Å, and found its force constants by perturbation theory, at 300 eV and Γ. They were interpolated to 4×4×4 wavevectors, with the long-ranged forces of the Born charges. A mode's diffusivity sums its couplings to the others by the heat flux, and we gave that sum's delta function a Gaussian's standard deviation of 0.56 meV, which is four spacings of the lower half of the modes. The modes have Bose–Einstein statistics, and the structure is frozen at every temperature. Anharmonicity, the long free paths of sound waves, any electrons' heat and a film's interfaces are left out.", "known_error": "It usually reads low, and it failed its check on changes. For about 35 chalcogenide glasses and films at room temperature, it gave a median of about 0.75 of the measured value, and 0.6 to 1.15 for eight in ten. Most bulk selenides read about 0.7, as did Ge₂Sb₂Te₅, the best-measured film, while one laboratory's films and two Te-rich glasses mostly read high. It followed the changes among bulk Ge–Ga–Se glasses, but among like tellurides it did worse than assuming none. Other temperatures are unchecked, and many such glasses soften or crystallise below 600 K.", "at_300_k_w_per_m_k": 0.22, "along_x_y_and_z_at_300_k_w_per_m_k": [0.203, 0.288, 0.169], "by_temperature_w_per_m_k": {"100 K": 0.178, "150 K": 0.198, "200 K": 0.21, "250 K": 0.216, "300 K": 0.22, "400 K": 0.224, "500 K": 0.227, "600 K": 0.228}}, "dielectric_response": {"method": "Perturbation theory in r²SCAN+rVV10 by our DFT code, on one shifted k-point, with the ions' part from the harmonic modes at Γ. One soft mode can dominate that part in a cell.", "known_error": "These weren't checked against measurements, and defect levels in a quenched cell's gap can inflate them. In 99 chalcogenide cells the electronic constant was a median 6% above that of a method in VASP, and the static one 9%.", "electronic_dielectric_constant": 5.36, "static_dielectric_constant": 7.87, "mean_born_charges_e": {"Ge": 2.43, "S": -1.43, "Se": -1.14}}, "run_times": ["r²SCAN+rVV10 relaxation, perturbation theory with a field and Allen–Feldman sums in our DFT code (100 atoms): 613 s on 16 vCPUs (AMD EPYC)."]}